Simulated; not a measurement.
{"material": "amorphous Al₅₆B₂₂Y₂₂ oxide", "nominal_atomic_percent": {"Al": 22.4, "B": 8.8, "O": 60.0, "Y": 8.8}, "how_its_cells_were_made": "The learned potential PET-MAD-S 1.6 cooled 6 melts of about 100 atoms (starting temperature 3800 to 4200 K) at 100 to 120 K/ps, with its pressure corrected to DFT's, to 45% of their starting temperature, and then to 300 K in a few ps. VASP, in r²SCAN+rVV10 without spin, then relaxed each glass's atoms and volume at 0 K. Springs kept the hot anions from pairing. So fast a quench leaves more disorder than a real glass has, and the composition may really crystallise or unmix.", "cell": "Number 1 of 6. One cell's values scatter about the glass's.", "atoms_in_the_cell": {"Al": 22, "B": 9, "O": 60, "Y": 9}, "structure": {"method": "A learned potential's quench, last relaxed in r²SCAN+rVV10 by our DFT code.", "cubic_cell_side_angstrom": 10.324, "positions_angstrom": {"Al": [[9.54, 3.09, 5.22], [5.8, 1.09, 2.94], [2.79, 4.96, 1.95], [7.42, 6.55, 9.54], [0.43, 6.84, 5.71], [3.32, 9.79, 1.8], [6.51, 3.94, 1.93], [4.7, 4.83, 9.81], [6.5, 9.31, 0.61], [10.09, 7.94, 9.63], [3.67, 9.94, 9.69], [0.61, 9.99, 1.55], [9.36, 8.68, 3.91], [3.53, 5.4, 5.07], [9.63, 1.04, 9.23], [1.68, 7.22, 1.06], [9.39, 5.23, 7.73], [4.95, 0.51, 5.71], [4.21, 2.48, 8.27], [1.31, 1.64, 6.85], [1.5, 3.42, 8.87], [3.88, 2.37, 0.7]], "B": [[5.92, 8.73, 4.33], [8.53, 0.45, 5.76], [8.22, 3.51, 9.91], [0.49, 9.28, 7.43], [8.01, 7.31, 1.92], [5.04, 3.14, 5.07], [1.08, 3.07, 1.41], [4.12, 8.76, 7.14], [5.33, 6.02, 7.27]], "O": [[8.46, 6.61, 0.83], [2.62, 2.56, 7.51], [9.62, 10.0, 2.85], [5.01, 5.9, 5.94], [3.64, 5.58, 3.33], [3.25, 0.27, 5.25], [2.25, 10.12, 0.39], [6.83, 0.4, 1.58], [6.8, 2.54, 2.89], [5.31, 9.37, 6.81], [9.94, 0.78, 0.58], [0.27, 2.83, 2.46], [8.24, 4.62, 9.11], [9.0, 4.28, 4.05], [8.02, 0.59, 7.04], [8.07, 3.67, 0.97], [6.61, 6.43, 7.63], [5.01, 3.68, 1.07], [0.2, 8.35, 1.02], [0.68, 3.45, 0.2], [8.99, 6.94, 8.64], [4.17, 1.1, 2.08], [4.7, 9.17, 0.64], [6.22, 3.65, 5.48], [1.21, 5.74, 1.96], [3.2, 3.54, 9.64], [6.58, 5.42, 2.84], [0.87, 2.45, 5.35], [1.0, 10.25, 6.68], [10.04, 9.55, 8.62], [2.82, 8.07, 2.11], [4.93, 1.91, 4.41], [3.53, 8.86, 8.37], [0.8, 4.9, 8.11], [0.54, 7.92, 4.38], [1.91, 0.02, 2.87], [5.54, 3.6, 8.69], [9.18, 6.26, 6.15], [6.11, 10.15, 4.36], [3.44, 7.95, 6.3], [2.49, 3.15, 1.81], [7.14, 8.56, 9.47], [4.36, 5.81, 8.23], [6.76, 7.88, 4.97], [6.92, 8.11, 1.86], [8.89, 3.78, 6.71], [8.26, 2.23, 9.38], [4.25, 1.26, 9.63], [3.76, 3.67, 5.14], [5.17, 1.65, 7.01], [6.0, 5.94, 0.07], [0.4, 2.01, 8.32], [8.69, 1.52, 4.91], [0.69, 7.96, 7.13], [3.45, 5.86, 0.6], [8.73, 7.18, 3.1], [1.35, 7.17, 9.66], [1.95, 5.94, 5.68], [4.77, 8.39, 3.67], [8.81, 9.45, 5.43]], "Y": [[7.48, 8.55, 7.16], [9.52, 5.06, 2.16], [4.98, 6.89, 1.94], [8.67, 1.54, 2.32], [2.38, 6.61, 7.92], [2.59, 8.68, 4.41], [2.57, 1.9, 3.95], [7.29, 5.59, 4.94], [7.08, 2.71, 7.42]]}}, "density": {"method": "The volume that VASP's r²SCAN+rVV10 gave after the learned potential's quench.", "known_error": "It was 4% from the measured density (root mean square) in 45 oxide glasses and dense films.", "g_per_cm3": 3.7}, "thermal_conductivity": {"method": "Calculated by the harmonic theory of Allen and Feldman, in r²SCAN+rVV10 without spin, by our plane-wave PAW DFT code. That relaxed the cell's atoms again at its volume, to 0.003 eV/Å, and found its force constants by perturbation theory, at 500 eV and Γ. They were interpolated to 4×4×4 wavevectors, with the long-ranged forces of the Born charges. A mode's diffusivity sums its couplings to the others by the heat flux, and we gave that sum's delta function a Gaussian's standard deviation of 1.5 meV, which is four spacings of the lower half of the modes. The modes have Bose–Einstein statistics, and the structure is frozen at every temperature. Anharmonicity, the long free paths of sound waves, any electrons' heat and a film's interfaces are left out.", "known_error": "It usually reads low, and it failed its check on films. For about 55 bulk oxide glasses at room temperature, it gave a median 0.8 of the measured value, and 0.65 to 1.1 for eight in ten. About a quarter of those were measured as diffusivities, which we multiplied by our own heat capacities. For 19 oxide and nitride films the median was 0.8 too, but that range was 0.5 to 1.6, and it predicted the changes between one laboratory's films no better than assuming none. In–Zn and In–Ga–Zn oxides read 0.45 to 0.75, and no oxide of Hf or Zr could be checked. Other temperatures are nearly unchecked, and the cold values can be much lower still, as Si₃N₄'s was at 100 K.", "at_300_k_w_per_m_k": 1.02, "along_x_y_and_z_at_300_k_w_per_m_k": [0.981, 1.04, 1.05], "by_temperature_w_per_m_k": {"100 K": 0.456, "150 K": 0.671, "200 K": 0.828, "250 K": 0.941, "300 K": 1.02, "400 K": 1.13, "500 K": 1.19, "600 K": 1.22}}, "dielectric_response": {"method": "Perturbation theory in r²SCAN+rVV10 by our DFT code, on a shifted 2×2×2 mesh, with the ions' part from the harmonic modes at Γ. One soft mode can dominate that part in a cell.", "known_error": "These weren't themselves checked against measurements. In 356 oxide cells both constants were a median 2% above those of a method in VASP, whose static constant erred by about 25% against measured oxides. That one was 1.6 to 1.8 times too high for five of nine films with much La or Zr, and only 0.4 to 0.6 of the four highest measured constants, those of Nb₂O₅, SrTa₂O₆, LaLuO₃ and a bismuth borate.", "electronic_dielectric_constant": 3.07, "static_dielectric_constant": 10.2, "mean_born_charges_e": {"Al": 2.83, "B": 2.19, "O": -1.92, "Y": 3.67}}, "run_times": ["r²SCAN+rVV10 relaxation, perturbation theory with a field and Allen–Feldman sums in our DFT code (100 atoms): 370 s on 16 vCPUs (AMD EPYC)."]}